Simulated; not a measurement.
{"formula": "Cs2NaSnSb2", "space_group": "Ibam", "property": "band gap", "method": {"name": "HSE06, without phonons or spin–orbit coupling, but for the values that name the coupling", "program": "dft", "known_error": "In our tests HSE06 closed several narrow gaps, of up to 0.3 eV, and an optical one of 0.75 eV. A zero can also be false where the real crystal has a lower symmetry."}, "values": {"band_gap_eV": 0.0, "band_gap_with_spin_orbit_eV": 0.0}, "structure": {"cell": {"a": 7.444, "b": 17.083, "c": 7.449}, "sites": [["Cs", "8j", 0.2353, 0.1723, 0], ["Na", "4a", 0, 0, 0.25], ["Sn", "4b", 0.5, 0, 0.25], ["Sb", "8j", 0.2281, 0.405, 0]], "relaxed_in": "r²SCAN+rVV10", "starting_structure": "a calculated one from the Open Quantum Materials Database"}, "ground_state": {"method": "r²SCAN+rVV10", "program": "dft", "energy_above_hull_meV_per_atom": 0, "band_gap_eV": 0.0, "band_gap_with_spin_orbit_eV": 0.0, "magnetic_order": "none"}, "notes_on_the_results": {"notes": ["The valence and conduction bands overlap, by at least 0.66 eV.", "When HSE06 is made self-consistent with spin–orbit coupling, any gap is still under 0.05 eV."]}, "run_times": {"this_property": ["HSE06 single point with band energies (12 atoms, 32 k-points, bands at 6 k-points): 33 s on 16 vCPUs (Intel Xeon).", "HSE06+SOC single point with band energies (12 atoms, 32 k-points, bands at 3 k-points): 4.6 min on 32 vCPUs (Intel Xeon).", "Together these used 2.6 vCPU-hours."]}}